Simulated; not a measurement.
{"formula": "AgVO3", "space_group": "Cm", "property": "Pockels effect", "method": {"name": "r²SCAN perturbation theory for χ⁽²⁾, the Raman tensors, the Born charges and the vibrations at Γ, in a clamped cell at 0 K and at low optical frequency", "program": "The DFT code, with our own scripts for combining those by Veithen, Gonze and Ghosez's formula", "known_error": "In our tests on ten bulk crystals with gaps over 1.5 eV in r²SCAN, a main entry was typically 16% from the measured one and 0.6 to 1.3 times it, but three or four times off against films of AlN and GaN, and other entries were rougher."}, "notes": ["r is in Voigt's notation, with x along a, y along b and z normal to both. Symmetry gives the entries that aren't listed, and all change sign in the inverted crystal.", "Each largest value is over all polarisations of the light and directions of the field. The field's sense, which isn't given, is the one that makes r positive, and its parts' signs follow that.", "A field E changes the refractive index n by −n³rE/2.", "The electrons' and the ions' parts are given for the six largest entries only.", "The remaining notes are on the crystal's structure and ground state.", "r²SCAN puts Cu's and Ag's filled d levels too high, so such a compound's gap is typically 0.8 to 1.5 eV too narrow, and can close."], "structure": {"cell": {"a": 18.106, "b": 3.553, "c": 8.012, "beta": 104.64}, "sites": [["Ag", "2a", 0, 0, 0], ["Ag", "2a", 0.0988, 0, 0.7311], ["Ag", "2a", 0.2973, 0, 0.9079], ["Ag", "2a", 0.5508, 0, 0.3697], ["V", "2a", 0.2294, 0, 0.4303], ["V", "2a", 0.4205, 0, 0.6383], ["V", "2a", 0.6772, 0, 0.0944], ["V", "2a", 0.8719, 0, 0.3021], ["O", "2a", 0.1428, 0, 0.4645], ["O", "2a", 0.2005, 0, 0.1529], ["O", "2a", 0.2894, 0, 0.6247], ["O", "2a", 0.3601, 0, 0.3651], ["O", "2a", 0.4279, 0, 0.8517], ["O", "2a", 0.5129, 0, 0.6302], ["O", "2a", 0.5852, 0, 0.104], ["O", "2a", 0.6712, 0, 0.8814], ["O", "2a", 0.7389, 0, 0.3607], ["O", "2a", 0.8126, 0, 0.1024], ["O", "2a", 0.8989, 0, 0.575], ["O", "2a", 0.9587, 0, 0.27]], "relaxed_in": "r²SCAN", "starting_structure": "a calculated one from the Materials Project"}, "values": {"largest_r_pm_per_V": 1.84, "largest_n3r_pm_per_V": 25.2, "largest_n3r_over_the_permittivity_along_the_field_pm_per_V": 1.53, "of_the_largest_r": {"light_polarised": "along c", "field": "at θ = 74° from z and φ = 0° from x", "electrons_part_pm_per_V": 0.22, "ions_part_pm_per_V": 1.62, "clamped_permittivity_along_the_field": 16.7, "vibrations_that_give_most": [{"frequency_cm-1": 54, "part_pm_per_V": 1.19, "kinetic_energy": "79% on Ag and 12% on O"}]}, "of_the_largest_n3r_over_the_permittivity": {"light_polarised": "at θ = 11° from z and φ = 180° from x", "field": "at θ = 56° from z and φ = 0° from x", "refractive_index": 2.398, "r_pm_per_V": 1.75, "electrons_part_pm_per_V": 0.44, "ions_part_pm_per_V": 1.3, "clamped_permittivity_along_the_field": 15.7, "vibrations_that_give_most": [{"frequency_cm-1": 54, "part_pm_per_V": 0.96, "kinetic_energy": "79% on Ag and 12% on O"}, {"frequency_cm-1": 904, "part_pm_per_V": -0.38, "kinetic_energy": "80% on O and 20% on V"}]}, "r_pm_per_V": {"r31": -1.57, "r62": 0.66, "r51": 0.64, "r42": -0.58, "r33": -0.56, "r21": -0.15, "r11": 0.14, "r13": -0.05, "r53": -0.04, "r23": -0.04}, "electrons_parts_pm_per_V": {"r31": -0.07, "r62": 0.04, "r51": -0.12, "r42": 0.56, "r33": -0.79, "r21": 0.07}, "ions_parts_pm_per_V": {"r31": -1.5, "r62": 0.62, "r51": 0.76, "r42": -1.14, "r33": 0.23, "r21": -0.22}, "refractive_indices_for_light_polarised": {"at θ = 40° from z and φ = 180° from x": 2.362, "at θ = 50° from z and φ = 0° from x": 2.526, "along b": 2.549}}, "ground_state": {"method": "r²SCAN", "program": "dft", "energy_above_hull_meV_per_atom": 0, "magnetic_order": "none"}, "notes_on_the_results": {"notes": ["The electrons' response keeps r²SCAN's own gap, which is about 1.7 eV on its k-mesh, though a mesh can miss the band edges. The cell is clamped, as above its acoustic resonances, so the part that a piezoelectric strain adds is left out.", "The product n³r is largest for about the same light and field as r."]}, "run_times": {"this_property": ["r²SCAN DFPT Raman tensors and χ⁽²⁾ with their ground state (20 atoms, 147 k-points, further k-points of its own for the field's response): 8 s on one H100 GPU.", "r²SCAN DFPT Γ-point phonons, permittivity and Born charges with their ground state (20 atoms, 80 k-points, further k-points of its own for the field's response): 7 s on one H100 GPU.", "Together these used 16 s of an H100."]}}